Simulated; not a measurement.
{"formula": "Mo3Ni3C", "space_group": "Fd-3m", "property": "magnetic moments under pressure", "method": {"name": "r²SCAN, from cells of slightly less and more volume with the shape and atoms relaxed, at 0 K", "program": "dft", "known_error": "In our tests of r²SCAN on three strongly magnetic metals, the net moment's fall with pressure was within 12% of the measured one in two of them, but three times too small in YFe₂, and in 29 crystals whose d ln m/d ln V was 1 or more, another meta-GGA found no magnetic order in half, and typically differed by a factor of two in the rest."}, "caution": "The crystal's structure or ground state is in some doubt; see the notes after the results.", "structure": {"origin_choice": 2, "cell": {"a": 10.99}, "sites": [["Mo", "48f", 0.4197, 0.125, 0.125], ["Ni", "16c", 0, 0, 0], ["Ni", "32e", 0.2081, 0.2081, 0.2081], ["C", "16d", 0.5, 0.5, 0.5]], "relaxed_in": "r²SCAN", "starting_structure": "a calculated one from the Materials Project"}, "values": {"log_moment_slope_with_log_volume": 14.3, "hydrostatic_bulk_modulus_GPa": 282}, "ground_state": {"method": "r²SCAN", "program": "dft", "energy_above_hull_meV_per_atom": 45, "magnetic_order": "ferromagnetic", "kind_of_order_is_decided_in_this_method": false}, "notes_on_the_results": {"notes": ["With 2% less and more volume (steps of 0.02 in ln V), and the shape and atoms relaxed, in the same magnetic order, the pressure changes by +5.90 and −5.40 GPa, which is a bulk modulus of 282 GPa.", "The integral of the spin density's size, which is 0.11 μB per atom, changes by −31.97% when squeezed and by +25.03% when stretched, so d ln m/d ln V is 14.25. The net moment changes by −0.210 and +0.161 μB per formula unit.", "The remaining notes are on the crystal's structure and ground state.", "The magnetic order is undecided, since the lowest states are too close to rank with confidence. DFT often gives a metal weak moments that the real one lacks, so this one's may not be real."]}, "run_times": {"this_property": ["r²SCAN relaxation in a fixed cell, 3 runs (28 atoms, 7×7×7 k-mesh, spin-polarised, 3 steps): 64 to 76 s each on 16 vCPUs (AMD EPYC), summing to 3.4 min."]}}